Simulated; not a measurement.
{"formula": "K2ZrSe2S", "space_group": "C2/c", "property": "relaxed structure and formation energy", "method": {"name": "r²SCAN+rVV10", "program": "dft"}, "notes": ["A learned potential took the relaxation's first steps, and DFT finished it. No distortion of lower symmetry was looked for, except any that an order of spins or orbitals brings, so the crystal may be unstable against one.", "The hull is built from a list of measured and predicted phases of these elements, in the same method. Most of those were relaxed by a learned potential and then loosely by DFT, which in a few left the potential's cell as it was.", "In our tests the cohesive energies of 22 transition metals missed by 0.4 eV per atom on average, and a compound carries its elements' errors in proportion.", "The formation energy is relative to bcc K, ω-Zr (lower in r²SCAN+rVV10 than its usual form), trigonal Se and orthorhombic S₈.", "Our list of phases has no other structure of this formula, so none was compared.", "The gap in r²SCAN+rVV10 is typically 20 to 30% too narrow, by our tests."], "values": {"formation_energy_eV_per_atom": -1.605, "energy_above_hull_meV_per_atom": 36, "cohesive_energy_eV_per_atom": 4.32, "band_gap_eV": 1.87, "gap_is_direct": false, "least_direct_gap_eV": 1.96, "density_g_per_cm3": 3.24, "volume_Å3_per_atom": 30.69, "magnetic_order": "none", "dimensions_of_bonding": 3, "is_polar": false, "nearest_neighbours_Å": {"Zr–S": 2.33, "Zr–Se": 2.62, "K–S": 3.12}, "neighbours": {"K": "2 S at 3.12 and 3.42 Å and 4 Se at 3.26 to 3.50 Å", "Zr": "1 S at 2.33 Å and 4 Se (2 at 2.62 and 2 at 2.73 Å)", "Se": "2 Zr at 2.62 and 2.73 Å (94° apart) and 4 K at 3.26 to 3.50 Å", "S": "1 Zr at 2.33 Å and 4 K (2 at 3.12 and 2 at 3.42 Å)"}, "shortest_distances_of_other_pairs_Å": {"Zr–Zr": 3.9}, "lowest_mixture_of_other_formulas": [{"formula": "K2ZrSe3", "space_group": "C2/m", "share_of_atoms": 0.667, "formation_energy_eV_per_atom": -1.59, "structure_is_by_analogy": true}, {"formula": "K2ZrS3", "space_group": "C2/m", "share_of_atoms": 0.333, "formation_energy_eV_per_atom": -1.74, "structure_is_by_analogy": true}], "energy_above_that_mixture_meV_per_atom": 36}, "structure": {"cell": {"a": 12.425, "b": 8.303, "c": 7.211, "beta": 98.04}, "sites": [["K", "8f", 0.155, 0.1536, 0.1799], ["Zr", "4e", 0, 0.5899, 0.25], ["Se", "8f", 0.1453, 0.4634, 0.5063], ["S", "4e", 0, 0.8709, 0.25]], "relaxed_in": "r²SCAN+rVV10", "before_relaxation": {"source": "a calculated one from the Open Quantum Materials Database", "space_group": "C2/c", "cell": {"a": 12.736, "b": 8.436, "c": 7.234, "beta": 96.89}, "sites": [["K", "8f", 0.1561, 0.1543, 0.1944], ["Zr", "4e", 0, 0.5921, 0.25], ["Se", "8f", 0.1433, 0.4723, 0.5071], ["S", "4e", 0, 0.8704, 0.25]]}}, "notes_on_the_results": {"notes": ["Through its 4 Se and 1 S, Zr shares edges with 2 Zr. That count leaves out K.", "No moments survive from a start with parallel spins.", "The band gap is indirect, from Γ to the zone-boundary point k = (1, 0, 0). The least direct gap lies at the zone-boundary point k = (1, 0, 0). Here k is in the reciprocal axes of the conventional cell."], "on_the_method": {"known_error": "On compounds with a large volume per atom in our tests, it missed measured formation enthalpies by 0.06 eV per atom and volumes by 1.7% on average. Its competing phases and elements may have used any of our builds. Put on one zero, their energies agreed within 0.13 meV per atom in nine of ten, but about one magnetic run in fifty ended in another state."}}, "run_times": {"relaxation_and_ground_state": ["The learned potential PET-MAD, first guess at the structure, which DFT may not use (12 atoms): 11 s on 4 vCPUs (Intel Xeon).", "r²SCAN+rVV10 single point (12 atoms, 30 k-points, spin-polarised): 27 s on 4 vCPUs (Intel Xeon).", "r²SCAN+rVV10 single point (12 atoms, 5×5×5 k-mesh): 5 s on 16 vCPUs (AMD EPYC).", "r²SCAN+rVV10 relaxation (12 atoms, 30 k-points, 6 steps): 12 s on 16 vCPUs (Intel Xeon).", "r²SCAN+rVV10 single point with band energies, 2 runs (12 atoms, 30 k-points): 6 s (bands at 76 k-points) and 12 s (bands at 29 k-points) on 16 vCPUs.", "r²SCAN+rVV10 single point with band energies (12 atoms, 30 k-points, bands at 8 k-points): 21 s on 4 vCPUs (Intel Xeon).", "Together these used 13 vCPU-minutes."]}}